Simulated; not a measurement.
{"formula": "Cs2MnBr4", "space_group": "Pnma", "property": "surface energy and band edges", "of": {"face": "(1 0 0)", "termination": "Cs, with 2 Br at 0.42 Å, Br at 0.56 Å, Mn at 1.45 Å and Cs at 3.55 Å beneath it as cut"}, "method": {"name": "r²SCAN+U+rVV10 (U = 1.7 eV on Mn) on a slab, with HSE06 for the band edges that are marked so", "program": "dft", "known_error": "Magnets with a gap are untested, and on ten faces of other crystals ionisation energies were on average 0.8 eV too low in r²SCAN and 0.4 eV off in HSE06, and up to 1.7 and 1.1 too low. No slab in those tests had a U."}, "notes": ["The slab was started in the crystal's magnetic order, and no other was tried at the face.", "The band edges are the crystal's own, and leave out the face's states in the gap.", "The moments are sizes, for each element's outermost atoms, however deep those lie. Each is within a sphere whose radius is about 0.4 of its atom's shortest bond, so a change in that bond at the face changes the value by that alone.", "The cut isn't flat, but goes round some atoms.", "The cut breaks 23.0 Cs–Br (3.59 to 4.43 Å) bonds per nm², for the two new faces together.", "With a U, the d or f electrons at a face may have several states, and no other was sought.", "The slab is bare and stoichiometric. A learned potential (PET-OMat) chose its cut and starting positions, from which r²SCAN+U+rVV10 relaxed it, with its middle held. A reconstruction may have been missed.", "The remaining notes are on the crystal's structure and ground state.", "A real form can lie above another if it is made at high pressure or temperature. DFT can also misrank two forms, as r²SCAN puts rutile above anatase, and hcp Co above bcc.", "In our tests on five chlorides and bromides, the gap in r²SCAN with a U was up to 1.5 eV too narrow.", "r²SCAN+U+rVV10 can choose the wrong magnetic order, or give one to a crystal that really has none."], "caution": "The crystal's structure or ground state is in some doubt; see the notes after the results.", "structure": {"cell": {"a": 10.223, "b": 7.71, "c": 13.523}, "sites": [["Cs", "4c", 0.0232, 0.25, 0.1684], ["Cs", "4c", 0.3709, 0.25, 0.9056], ["Mn", "4c", 0.2704, 0.25, 0.5775], ["Br", "4c", 0.0129, 0.25, 0.8984], ["Br", "4c", 0.1838, 0.25, 0.4045], ["Br", "8d", 0.1706, 0.5101, 0.6556]], "relaxed_in": "r²SCAN+U+rVV10 (U = 1.7 eV on Mn)", "starting_structure": "a measured one from the Crystallography Open Database", "slab": {"atoms": 84, "thickness_A": 30.7, "surface_cell": {"a": 7.71, "b": 13.52, "gamma": 90.0}}}, "values": {"surface_energy_J_per_m2": 0.28, "ionisation_energy_eV": 6.09, "electron_affinity_eV": 1.95, "ionisation_energy_hse06_eV": 6.54, "electron_affinity_hse06_eV": 1.77, "gap_at_face_eV": 3.5, "filled_surface_states_above_valence_top_eV": 0.64, "tensile_surface_stress_averaged_over_directions_N_per_m": 0.0, "outer_atoms_move_out_from_slab_middle_A": {"Cs": -0.03}, "moment_within_spheres_of_topmost_atoms_μB": {"Mn": 4.39}, "their_moment_within_spheres_in_the_crystal_μB": {"Mn": 4.38}}, "ground_state": {"method": "r²SCAN+U+rVV10", "program": "dft", "energy_above_hull_meV_per_atom": 23, "magnetic_order": "antiferromagnetic"}, "notes_on_the_results": {"notes": ["Another cut of this face gives 0.25 J/m².", "The remaining notes are on the crystal's structure and ground state.", "Another structure of this formula, one built by analogy in space group I4/mmm, lies 12 meV per atom below the crystal."]}, "run_times": {"this_property": ["The learned potential PET-OMat, first guess at the structure, which DFT may not use (28 atoms): 13 s on 4 vCPUs (AMD EPYC).", "The learned potential PET-OMat, screening and relaxations of candidate slabs, 4 runs: from 92 s (at most 96 atoms, 1 face) to 7.7 min (at most 96 atoms, 12 faces) on 16 vCPUs, summing to 15 min.", "r²SCAN+U+rVV10 relaxation in a fixed cell, 7 runs (spin-polarised, cell with vacuum): from 45 s (28 atoms, 6 k-points, 4 steps) to 6.8 min (84 atoms, 6 k-points, 5 steps) on 16 vCPUs (Intel Xeon), summing to 31 min.", "r²SCAN+U+rVV10 single point, 13 runs (spin-polarised): from 20 s (28 atoms, 12 k-points) to 4.0 min (84 atoms, 6 k-points, cell with vacuum) on 16 vCPUs, summing to 19 min.", "r²SCAN+U+rVV10 single point with band energies, 4 runs (spin-polarised): from 19 s (28 atoms, 8 k-points, bands at 1 k-point) to 19 min (84 atoms, 6 k-points, bands at 14 k-points, cell with vacuum) on 16 vCPUs (Intel Xeon), summing to 36 min.", "HSE06 single point with band energies (28 atoms, 4 k-points, bands at 1 k-point, spin-polarised): 64 s on 32 vCPUs (Intel Xeon).", "HSE06 single point, 3 runs (spin-polarised, cell with vacuum): from 2.3 min (28 atoms, 4 k-points) to 5.7 min (56 atoms, 2 k-points) on 16 vCPUs (Intel Xeon), summing to 13 min.", "Together these used 31 vCPU-hours.", "These runs were for 4 cuts of its faces together."]}}